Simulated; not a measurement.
{"formula": "Lu5Au2Te2", "space_group": "Cmce", "property": "optical response and colour of a metal", "method": {"name": "r²SCAN+rVV10", "program": "dft", "known_error": "In our tests on 21 metals, its reflectance near 633 nm missed the measured one by 4 percentage points in the median, but by 19 to 28 in copper, TiN and AuAl₂, and in an earlier test by 38 in VN."}, "notes": ["The spectrum is that of independent particles, without local fields or spin–orbit coupling. The free electrons' damping isn't calculated, but taken as 0.1 eV. The transitions between bands are smeared by 0.1 eV, and their lifetimes, which would smooth peaks and dips, are left out.", "A reflectance is a flat surface's at normal incidence, and the colour is that of its mirror reflection in daylight. They and ε are means over polarisations. The film is free-standing and has that mean ε, and the sunlight is AM1.5G. The sphere is far smaller than the wavelength, and a value for a range is a mean over photon energy.", "r²SCAN+rVV10 puts the filled d bands of Au too high, so any transitions from them begin too low, in a true metal by some tenths of an eV.", "The lowest plasmon is taken as the first energy at which ε₁ rises through zero with an ε₂ under 2, or under 5 if that zero is sharp. The strongest peak of energy loss can lie far higher. Over 8 eV ε₁ often grazes zero, so the plasmon can be many eV wide, and another zero could have counted. Its energy hasn't been tested against measurement."], "structure": {"cell": {"a": 15.061, "b": 7.745, "c": 7.729}, "sites": [["Lu", "4a", 0, 0, 0], ["Lu", "16g", 0.1215, 0.1614, 0.3399], ["Au", "8f", 0, 0.1373, 0.6352], ["Te", "8d", 0.208, 0, 0]], "relaxed_in": "r²SCAN+rVV10", "starting_structure": "a measured one from the Crystallography Open Database"}, "values": {"unscreened_plasma_energy_of_free_electrons_eV": 1.61, "least_unscreened_plasma_energy_over_polarisations_eV": 0.92, "polarisation_of_plasmon_and_onset": "along c", "lowest_plasmon_eV": 14.97, "interband_onset_eV": null, "reflectance_percent": {"450 nm": 32, "550 nm": 44, "633 nm": 47, "650 nm": 48}, "permittivity_at_633_nm": {"ε1": 1.6, "ε2": 15}, "interband_ε2": {"0.5 eV": 23, "0.75 eV": 19, "1 eV": 24, "1.25 eV": 26, "1.5 eV": 21, "2 eV": 14, "3 eV": 7.2, "5 eV": 9.4}, "colour_CIELAB": {"L*": 72, "a*": -2, "b*": 14, "C*": 14}, "sunlight_absorbed_by_an_opaque_piece_percent": 53, "daylight_through_a_10_nm_film_percent": 36, "width_of_hyperbolic_range_eV": 0.0, "absorption_of_a_small_sphere_in_water_um2_per_um3": {"400 to 700 nm": 20, "700 to 1350 nm": 5.8}, "mean_interband_ε2_from_800_to_2500_nm": 22}, "ground_state": {"method": "r²SCAN+rVV10", "program": "dft", "energy_above_hull_meV_per_atom": 0, "magnetic_order": "none"}, "notes_on_the_results": {"notes": ["The free electrons' plasma energy is 1.61 eV (0.9 along a, 1.7 along b and 2.0 along c). The plasmon is given for light polarised along c, where the crystal conducts best. That polarisation's ε₁ first rises through zero at 0.60 eV, but with an ε₂ of 24 that is too damped to count as a plasmon. The lowest zero that is sharp, or has little loss, is the plasmon at 14.97 eV.", "Up to 8 eV, the mean ε₂ of the transitions between bands has local peaks of 27 at 1.2 eV and 9.7 at 4.6 eV. For light polarised along c, the ε₂ of the transitions between bands is already over 1 at 0.3 eV, the lowest energy that is looked at, so no onset is given. A clear window, in which it stays under 1 just above the plasmon, is looked for only where the plasmon lies under 5 eV.", "At 633 nm, by axis, ε is 5.2 + 18i along a, −0.67 + 14i along b and 0.33 + 12i along c. Depending on the polarisation, it reflects 48% along a, 49% along b and 44% along c, a contrast of 5 points.", "Between 0.5 and 5 eV, a small sphere of it in water absorbs with its most prominent peak at 2.60 eV, where its cross-section for each volume is 27 μm² per μm³ and ε is 0.20 + 7.4i for the polarisation that absorbs most. By 5 eV that cross-section has risen further, to 41. The sphere's plasmon needs ε₁ near −3.5 and a small ε₂.", "From 1.48 eV to 2.15 eV, ε₁ is negative for one polarisation and positive for another, and that is the widest of several such stretches. But to count as hyperbolic it has to be larger in size than ε₂ in both, and no such range is 0.05 eV wide. Within that stretch it comes nearest at 1.64 eV, where ε is 7.6 + 15i along a, −0.97 + 17i along b and −2.9 + 18i along c."]}, "run_times": {"this_property": ["r²SCAN+rVV10 single point with independent-particle optics (18 atoms, 128 k-points, 64-point k-mesh for the optics, 371 bands, k·p interpolation between the k-points): 53 s on 16 vCPUs (AMD EPYC)."]}}